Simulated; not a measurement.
{"formula": "GdTa3O9", "space_group": "C2/m", "property": "dielectric response", "method": {"name": "r²SCAN finite displacements for the vibrations and the Born charges, by forces and Berry phases, and PBEsol perturbation theory for the electronic permittivity, at 0 K, in its magnetic order", "program": "dft", "known_error": "In our tests on magnetic insulators, nearly all with a U, PBEsol's electronic permittivity on its own structures was typically 17% above the measured one (17 crystals, whose mean errors ran from 5 to 40%), and in CrN, where it stood in as it does here, both permittivities were about 35% above those of one measured film."}, "notes": ["The indices and the reflectance, at normal incidence, hold well below the gap and above the vibrations, and the polarisability is by Clausius and Mossotti's relation. A single permittivity is a mean over directions, and the single index and the reflectance follow from the mean electronic permittivity. The principal indices are listed lowest first, and the birefringence is their spread.", "Tensors have x along a and y in the plane of a and b, and a Born tensor is that of the atom at its site's listed position, with a row for each direction of the field. An element's sites are numbered in the structure's order.", "The listed frequencies are harmonic, at Γ and transverse, with each degenerate set given once. Stability away from Γ wasn't calculated.", "The values leave out spin–orbit coupling.", "The remaining notes are on the crystal's structure and ground state.", "The gap in r²SCAN is typically 20 to 30% too narrow, by our tests.", "r²SCAN can choose the wrong magnetic order, or give one to a crystal that really has none."], "caution": "Some of these results are doubtful; see the notes after them.", "values": {"static_permittivity": 42.5, "electronic_permittivity": 5.75, "ionic_permittivity": 36.7, "refractive_index": 2.4, "principal_refractive_indices": [2.313, 2.405, 2.475], "birefringence": 0.162, "reflectance_below_the_gap": 0.169, "electronic_polarisability_Å3_per_formula_unit": 22.3, "static_permittivity_tensor": [[38.1, 0, -4.8], [0, 58.6, 0], [-4.8, 0, 30.7]], "electronic_permittivity_tensor": [[5.58, 0, -0.22], [0, 6.12, 0], [-0.22, 0, 5.55]], "born_charges_e": [{"site": "Gd", "mean": 4.28, "tensor": [[4.23, 0, 0.62], [0, 4.25, 0], [0.58, 0, 4.35]]}, {"site": "Ta1", "mean": 7.45, "tensor": [[8.28, -0.28, -1.58], [1.14, 7.53, 1.16], [-0.56, 0.45, 6.56]]}, {"site": "Ta2", "mean": 6.77, "tensor": [[5.63, 0.29, -0.23], [0.64, 8.13, 0.54], [-0.58, -0.52, 6.53]]}, {"site": "O1", "mean": -3.03, "tensor": [[-1.24, 0, 0.01], [0, -6.52, 0], [0.12, 0, -1.32]]}, {"site": "O2", "mean": -3.01, "tensor": [[-1.37, 0, 0.01], [0, -5.48, 0], [-0.05, 0, -2.17]]}, {"site": "O3", "mean": -3.11, "tensor": [[-1.89, 0, -0.28], [0, -6.06, 0], [-0.17, 0, -1.4]]}, {"site": "O4", "mean": -2.44, "tensor": [[-2.56, 0.54, 0.57], [0.33, -1.6, 0.13], [0.73, -0.03, -3.17]]}, {"site": "O5", "mean": -2.82, "tensor": [[-4.22, 0.05, -0.49], [-0.24, -1.32, -0.15], [-0.92, -0.03, -2.94]]}, {"site": "O6", "mean": -2.79, "tensor": [[-2.86, -0.09, 0.77], [-0.35, -2.07, 0.38], [0.8, 0.34, -3.44]]}], "infrared_active_frequencies_cm-1": [52, 86, 102, 107, 112, 145, 156, 165, 175, 176, 188, 219, 230, 243, 258, 277, 278, 306, 307, 308, 325, 345, 368, 381, 387, 394, 409, 438, 486, 513, 520, 539, 578, 595, 629, 671, 699, 740, 921], "permittivity_that_each_adds": [5.42, 1.12, 0.21, 2.17, 0.12, 1.86, 0.59, 1.71, 2.01, 1.6, 1.74, 0.98, 5.62, 3.06, 2.23, 0.59, 0.43, 0.35, 0.01, 0.24, 0.64, 0.15, 0.5, 0.04, 0.47, 0.0, 0.23, 0.73, 0.28, 0.2, 0.18, 0.17, 0.03, 0.79, 0.13, 0.01, 0.0, 0.08, 0.02], "other_optical_frequencies_cm-1": [85, 87, 96, 124, 130, 161, 174, 176, 210, 210, 235, 237, 291, 301, 328, 334, 343, 362, 365, 384, 409, 419, 449, 457, 487, 508, 524, 556, 565, 640, 642, 670, 746, 830, 877, 898], "highest_polar_longitudinal_frequency_cm-1": 938}, "structure": {"cell": {"a": 12.458, "b": 7.551, "c": 6.496, "beta": 94.52}, "sites": [["Gd", "4i", 0.2324, 0, 0.5532], ["Ta", "4e", 0.25, 0.25, 0], ["Ta", "8j", 0.034, 0.2478, 0.2634], ["O", "4i", 0.0417, 0, 0.211], ["O", "4i", 0.2274, 0, 0.9182], ["O", "4i", 0.4265, 0, 0.689], ["O", "8j", 0.0901, 0.214, 0.5697], ["O", "8j", 0.0917, 0.2895, 0.953], ["O", "8j", 0.2086, 0.2129, 0.2823]], "relaxed_in": "r²SCAN", "starting_structure": "a calculated one from the Alexandria database"}, "ground_state": {"method": "r²SCAN", "program": "dft", "energy_above_hull_meV_per_atom": 14, "magnetic_order": "antiferromagnetic"}, "notes_on_the_results": {"notes": ["Those differ slightly, which adds to the error of any difference between the runs, and can by itself fail a check.", "Perturbation theory here doesn't take r²SCAN with spin, so the electronic permittivity is PBEsol's, on the same structure. HSE06 gave no electronic permittivity. The response to a field didn't converge with the k-points of our usual mesh, and no finer one was run. So PBEsol stood in for HSE06. In our tests PBEsol+U's value was 8 to 34% above HSE06's in seven magnets, and 81% in one with a narrow gap, so it doesn't compare well with another crystal's in HSE06.", "Of the 36.7 that the ions add to the mean permittivity, 5.62 comes from the vibration at 230 cm⁻¹ (kinetic energy 55% O and 42% Ta), 5.42 from that at 52 cm⁻¹ (96% Ta) and 3.06 from that at 243 cm⁻¹ (79% O and 16% Ta). The polar vibrations' mean frequency, weighted by what each adds and taken over inverse squares, is 111 cm⁻¹.", "The lowest optical vibration's kinetic energy is 96% Ta, and the highest one's 99% O.", "The structure's symmetry forbids piezoelectricity.", "For comparison, the crystal was relaxed again and calculated wholly in PBEsol. Its volume there is 0.9% smaller. Its gap on the k-mesh is then 2.46 eV. That gives a mean electronic permittivity of 5.76 and a static one of 41.3, with the lowest vibration at 54 cm⁻¹. That relaxation, and any run in PBEsol with phonons or Berry phases, count in this record's times, but not in its values.", "A separate calculation in HSE06, on the structure that is given, and free to go on to a finer k-mesh, gave a mean electronic permittivity of 4.81.", "The remaining notes are on the crystal's structure and ground state.", "The crystal lies 14 meV per atom above another structure of this formula, one from the Materials Project in space group P2_1/m."]}, "run_times": {"this_property": ["r²SCAN finite-difference Γ-point phonons with their ground state (26 atoms, 30 k-points, spin-polarised): 21 min on 16 vCPUs (AMD EPYC).", "r²SCAN single point with Berry-phase polarisation, 44 runs (26 atoms, 4×4×4 k-mesh, spin-polarised): 21 to 46 s each on 16 vCPUs (AMD EPYC), summing to 24 min.", "HSE06 single point (26 atoms, 9 k-points, spin-polarised): 38 s on 16 vCPUs (AMD EPYC).", "HSE06 DFPT permittivity and Born charges with their ground state (26 atoms, 9 k-points, spin-polarised): 21 min on 16 vCPUs (AMD EPYC).", "PBEsol single point (26 atoms, 30 k-points, spin-polarised): 32 s on 4 vCPUs (AMD EPYC).", "PBEsol single point, 2 runs (26 atoms, spin-polarised): 27 s (120 k-points) and 32 s (126 k-points) on 16 vCPUs (AMD EPYC).", "PBEsol single point with band energies, 6 runs (26 atoms, spin-polarised): from 32 s (120 k-points, bands at 21 k-points) to 48 s (126 k-points, bands at 77 k-points) on 16 vCPUs (AMD EPYC), summing to 4.0 min.", "PBEsol DFPT permittivity and Born charges with their ground state (26 atoms, 9 k-points, spin-polarised): 67 s on 16 vCPUs (AMD EPYC).", "PBEsol DFPT permittivity and Born charges with their ground state (26 atoms, 50 k-points, further k-points of its own for the field's response, spin-polarised): 95 s on 16 vCPUs (AMD EPYC).", "PBEsol relaxation (26 atoms, 30 k-points, spin-polarised, 6 steps): 20 s on 16 vCPUs (AMD EPYC).", "PBEsol DFPT Γ-point phonons, permittivity and Born charges with their ground state (26 atoms, 50 k-points, further k-points of its own for the field's response, spin-polarised): 4.3 min on 16 vCPUs (AMD EPYC).", "Together these used 21 vCPU-hours."]}}